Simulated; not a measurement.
{"formula": "BaMnO3", "space_group": "P6_3cm", "property": "magnetic ground state among collinear orders", "method": {"name": "r²SCAN+U (U = 1.7 eV on Mn)", "program": "dft", "known_error": "On oxides and halides with a U in our tests, it told rightly whether a magnet has a net moment or is an antiferromagnet in 158 of 184, missed measured ordered moments by 0.3 μB on average, and gave an order to 10 of 11 that really have none. Its competing phases and elements may have used one too. Put on one zero, their energies agreed within 0.13 meV per atom in nine of ten, but about one magnetic run in fifty ended in another state."}, "notes": ["The moments are spins alone, and a site's is that within a sphere whose radius is about 0.4 of its atom's shortest bond.", "A label such as Mn1 counts that element's sites, in the structure's order.", "In our tests on oxides, the gap in r²SCAN with a U missed measured ones by 0.5 eV on average, and was about as often too wide as too narrow."], "caution": "Some of these results are doubtful; see the notes after them.", "values": {"magnetic_order": "antiferromagnetic", "kind_of_order_is_decided_in_this_method": true, "net_moment_μB_per_formula_unit": 0.0, "site_moments_μB": {"Mn1": [2.54, -2.54], "Mn2": [2.54, -2.54]}, "list_of_orders": [{"order": "the ground state's order (spins opposed in all of the Mn1–Mn1 pairs at 2.46 Å, all of the Mn2–Mn2 pairs at 2.46 Å, all at 5.72 Å and half of the Mn1–Mn2 pairs at 5.75 Å)", "energy_meV_per_magnetic_atom": -92}, {"order": "spins opposed in all of the Mn1–Mn1 pairs at 2.46 Å, all of the Mn2–Mn2 pairs at 2.46 Å, 2/3 at 5.72 Å and 2/3 of the Mn1–Mn2 pairs at 5.75 Å", "energy_meV_per_magnetic_atom": -92}, {"order": "spins opposed in all of the Mn1–Mn1 pairs at 2.46 Å, all of the Mn2–Mn2 pairs at 2.46 Å, 2/3 at 5.72 Å and 1/3 of the Mn1–Mn2 pairs at 5.75 Å", "energy_meV_per_magnetic_atom": -92}, {"order": "parallel spins", "energy_meV_per_magnetic_atom": 0}]}, "structure": {"cell": {"a": 9.906, "c": 4.868}, "sites": [["Ba", "6c", 0.3338, 0, 0], ["Mn", "2a", 0, 0, 0.1895], ["Mn", "4b", "1/3", "2/3", 0.2933], ["O", "6c", 0.1477, 0, 0.4375], ["O", "12d", 0.1856, 0.5188, 0.5448]], "relaxed_in": "r²SCAN+U (U = 1.7 eV on Mn)", "starting_structure": "a measured one from the Crystallography Open Database"}, "measured": ["The measured magnetic order is antiferromagnetic, antiparallel along each chain and turned by 120° between chains, at 1.7 K, by neutron diffraction, on a powder (Cussen and Battle, Chemistry of Materials, 2000).", "The measured ordered moment of its Mn atoms is 1.31 μB, at 1.7 K, by neutron diffraction, on a powder (Cussen and Battle, Chemistry of Materials, 2000).", "A real order can be non-collinear, or repeat over a longer distance than any of the few arrangements that are calculated.", "An ordered moment that is measured by neutrons includes the orbital part, and in an antiferromagnet is lowered by zero-point fluctuations of the spins, while a calculated one is the spin within a sphere."], "ground_state": {"method": "r²SCAN+U", "program": "dft", "energy_above_hull_meV_per_atom": 0}, "notes_on_the_results": {"notes": ["By their coarse meshes of k-points, the list's energies can be several meV off.", "Spins are opposed in all of the Mn1–Mn1 pairs at 2.43 Å and in all of the Mn2–Mn2 pairs at 2.43 Å.", "This is the lowest state found from 20 collinear starts. The list's distances and energies, per Mn, are from rougher runs with fewer k-points, on the structure relaxed from parallel spins. With the two compared states relaxed and with the full k-points, this state lies 99 meV per Mn below parallel spins. The list leaves out further states, from −92 up."]}}